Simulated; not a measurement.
{"formula": "RbLi2(BH4)3", "space_group": "P6_222", "property": "Seebeck coefficient against doping and temperature", "of": {"carriers": "electrons"}, "method": {"name": "Boltzmann equation at a constant relaxation time, on HSE06's bands with spin–orbit coupling, as our own script fitted them to its levels and r²SCAN's", "program": "The DFT code and BoltzTraP2 26.3.1", "known_error": "In our only tests with gaps over 1 eV in r²SCAN, on three oxides and TiCoSb, whose gaps reach 2.2 eV, it fell short of all 14 measured coefficients, typically by a third. Our checks add no k-points between the lines that a note describes, so a value can occasionally be off by several times what they show, above all where many bands cross near an edge, as in a supercell."}, "notes": ["Each mass is that of one parabolic band with as many electrons and the same conductivity or Seebeck coefficient.", "The values without an axis are for grains of all orientations side by side.", "While one sign of carrier conducts, the coefficient depends on how the relaxation time changes with energy, and not on its length. The second set of values has scattering in proportion to the density of states, which in doped crystals missed measurements by more, nearly always falling short, and sometimes had the wrong sign.", "The highest power factor is sought among the dopings of 10¹⁷ to 10²¹ per cm³ that give the coefficient the carriers' own sign, and leave the Fermi level within 0.5 eV of the gap.", "Doping only moves the Fermi level in the static crystal's bands, which is crude at 10²¹ per cm³. Phonon drag and polarons are left out, and whether the crystal can be so doped or so heated isn't calculated.", "The remaining notes are on the crystal's structure and ground state.", "The gap in r²SCAN is typically 20 to 30% too narrow, by our tests."], "structure": {"cell": {"a": 7.314, "c": 11.61}, "sites": [["Rb", "3c", 0.5, 0, 0], ["Li", "6i", 0.1345, 0.269, 0], ["B", "3b", 0, 0, 0.5], ["B", "6f", 0.5, 0, 0.2946], ["H", "12k", 0.0395, 0.1524, 0.7739], ["H", "12k", 0.0769, 0.4226, 0.3091], ["H", "12k", 0.1403, 0.507, 0.9011]], "relaxed_in": "r²SCAN", "starting_structure": "a calculated one from the Materials Cloud three-dimensional crystals database, as copied in the data set Massive Atomic Diversity"}, "values": {"net_doping_per_cm3": [1e+18, 1e+19, 1e+20, 1e+21], "seebeck_coefficient_microvolt_per_K": {"300 K": [-413, -220, -67, -11], "600 K": [-496, -300, -121, -20], "900 K": [-552, -354, -169, -47]}, "seebeck_coefficient_with_scattering_by_density_of_states_microvolt_per_K": {"300 K": [-374, -183, -37, 103], "600 K": [-450, -254, -74, 76], "900 K": [-499, -301, -113, 49]}, "seebeck_coefficient_by_axis_microvolt_per_K": {"a": {"300 K": [-415, -222, -67, -12], "600 K": [-497, -300, -120, -18], "900 K": [-551, -354, -168, -42]}, "c": {"300 K": [-407, -214, -66, null], "600 K": [-493, -298, -123, null], "900 K": [-553, -356, -174, null]}}, "conductivity_over_relaxation_time_1e18_per_ohm_m_s": {"300 K": [0.053, 0.53, 5.0, 16], "600 K": [0.05, 0.5, 4.5, 15], "900 K": [0.04, 0.4, 3.5, 13]}, "conductivity_over_relaxation_time_by_axis_1e18_per_ohm_m_s": {"a": {"300 K": [0.056, 0.57, 5.5, 18], "600 K": [0.054, 0.53, 4.9, 15], "900 K": [0.043, 0.43, 3.7, 14]}, "c": {"300 K": [0.047, 0.47, 4.2, null], "600 K": [0.043, 0.42, 3.8, null], "900 K": [0.034, 0.34, 2.9, null]}}, "fermi_level_above_the_conduction_band_bottom_eV": {"300 K": [-0.06, 0.01, 0.14, 0.41], "600 K": [-0.17, -0.05, 0.12, 0.38], "900 K": [-0.32, -0.14, 0.07, 0.34]}, "conductivity_mass_in_electron_masses": {"300 K": [0.53, 0.53, 0.56, 1.7], "600 K": [0.56, 0.57, 0.63, 1.9], "900 K": [0.7, 0.71, 0.82, 2.2]}, "seebeck_mass_in_electron_masses": {"300 K": [0.53, 0.53, 0.49, 0.37], "600 K": [0.51, 0.51, 0.49, null], "900 K": [0.52, 0.52, 0.53, 0.52]}, "highest_power_factor_over_relaxation_time_1e10_W_per_m_K2_s": {"300 K": 3.0, "600 K": 6.9, "900 K": 9.9}, "doping_at_that_power_factor_per_cm3": {"300 K": 3e+19, "600 K": 6e+19, "900 K": 1e+20}, "seebeck_coefficient_at_that_power_factor_microvolt_per_K": {"300 K": -141, "600 K": -156, "900 K": -169}, "gap_of_these_bands_eV": 7.64}, "ground_state": {"method": "r²SCAN", "program": "dft", "energy_above_hull_meV_per_atom": 7, "magnetic_order": "none"}, "notes_on_the_results": {"notes": ["The bands are r²SCAN's, corrected by a fit to HSE06's own levels at 26 k-points. Near the edges the fit misses a point that is left out of it by about 6 meV, on average.", "The bands have a gap of 7.64 eV, against a gap of 6.93 eV in r²SCAN with spin–orbit coupling.", "Within 0.3 eV of their bottom, the conduction bands have minima at Γ (one valley).", "The sums count the calculated bands' states within 1.2 eV of the band edges, with BoltzTraP2's limit on the Fermi function's argument (fd._FD_XMAX) set to 60. For the second set, our script finds the mean squared velocity at each energy in bins of 0.005 meV, on up to eight randomly shifted k-meshes.", "BoltzTraP2 interpolated the bands from 54 k-points that symmetry leaves distinct, and misses further points near the edges by about 4 meV. The crystal's lattice planes lie up to 11.6 Å apart, so each k-point near a band edge was put on a line of 16 across the zone, at right angles to those planes. As a check, the sums were repeated with lines of half as many, and with a Fourier series that is smoother from one line to the next, each time with other random shifts. That changes the given tables of Seebeck coefficients and conductivities by 5% or less, with a coefficient's size taken as at least 86 μV/K and at most 500. Any that it changes by over 5%, or doesn't give, is null, as is an axis's coefficient wherever its conductivity is. So is any mass or power factor that rests on one, or itself changes by over 10%, or whose best doping isn't settled."]}, "run_times": {"this_property": ["r²SCAN+SOC single point with band energies, 3 runs (54 atoms, 32 k-points): from 26 s (bands at 6 k-points) to 55 s (bands at 27 k-points) on 16 vCPUs (AMD EPYC), summing to 2.0 min.", "Gaussian-process model of a hybrid's correction to the bands, 3 runs: 2 s each on 4 vCPUs (Intel Xeon), summing to 6 s.", "HSE06+SOC single point with band energies, 3 runs (54 atoms, 18 k-points, light settings): from 87 s (bands at 2 k-points) to 4.2 min (bands at 9 k-points) on 32 vCPUs (AMD EPYC), summing to 8.9 min.", "r²SCAN+SOC single point with band energies (54 atoms, 32 k-points, bands at 38 k-points): 15 min on 16 vCPUs (Intel Xeon).", "BoltzTraP2, band interpolation and Boltzmann transport, 3 runs (54 atoms, 52 bands): from 38 s to 45 s (both of those: 54 irreducible k-points) on 4 vCPUs (AMD EPYC), summing to 2.0 min.", "BoltzTraP2, band interpolation and search for valleys (54 atoms, 52 bands, 22 irreducible k-points): 3 s on 4 vCPUs (AMD EPYC).", "Together these used 9.5 vCPU-hours."]}}